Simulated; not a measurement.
{"formula": "Y4InC2Bi", "space_group": "P-6m2", "property": "optical response and colour of a metal", "method": {"name": "r²SCAN", "program": "dft", "known_error": "In our tests on 21 metals, its reflectance near 633 nm missed the measured one by 4 percentage points in the median, but by 19 to 28 in copper, TiN and AuAl₂, and in an earlier test by 38 in VN."}, "notes": ["The spectrum is that of independent particles, without local fields or spin–orbit coupling. The free electrons' damping isn't calculated, but taken as 0.1 eV. The transitions between bands are smeared by 0.1 eV, and their lifetimes, which would smooth peaks and dips, are left out.", "A reflectance is a flat surface's at normal incidence, and the colour is that of its mirror reflection in daylight. They and ε are means over polarisations. The film is free-standing and has that mean ε, and the sunlight is AM1.5G. The sphere is far smaller than the wavelength, and a value for a range is a mean over photon energy.", "The lowest plasmon is taken as the first energy at which ε₁ rises through zero with an ε₂ under 2, or under 5 if that zero is sharp. The strongest peak of energy loss can lie far higher. Over 8 eV ε₁ often grazes zero, so the plasmon can be many eV wide, and another zero could have counted. Its energy hasn't been tested against measurement."], "values": {"unscreened_plasma_energy_of_free_electrons_eV": 3.96, "least_unscreened_plasma_energy_over_polarisations_eV": 0.3, "polarisation_of_plasmon_and_onset": "across c", "lowest_plasmon_eV": 13.34, "interband_onset_eV": null, "reflectance_percent": {"450 nm": 38, "550 nm": 48, "633 nm": 50, "650 nm": 51}, "permittivity_at_633_nm": {"ε1": -0.12, "ε2": 13}, "interband_ε2": {"0.5 eV": 14, "0.75 eV": 23, "1 eV": 20, "1.25 eV": 15, "1.5 eV": 16, "2 eV": 12, "3 eV": 7.0, "5 eV": 8.4}, "plasmonic_quality_−ε1/ε2_at_633_nm": 0.01, "colour_CIELAB": {"L*": 75, "a*": -2, "b*": 10, "C*": 10}, "sunlight_absorbed_by_an_opaque_piece_percent": 49, "daylight_through_a_10_nm_film_percent": 40, "width_of_hyperbolic_range_eV": 0.28, "absorption_of_a_small_sphere_in_water_um2_per_um3": {"400 to 700 nm": 24, "700 to 1350 nm": 6.5}, "mean_interband_ε2_from_800_to_2500_nm": 19}, "structure": {"cell": {"a": 3.657, "c": 15.813}, "sites": [["Y", "2g", 0, 0, 0.3357], ["Y", "2h", "1/3", "2/3", 0.1665], ["In", "1a", 0, 0, 0], ["C", "2i", "2/3", "1/3", 0.2551], ["Bi", "1d", "1/3", "2/3", 0.5]], "relaxed_in": "r²SCAN", "starting_structure": "a calculated one from the Open Quantum Materials Database"}, "ground_state": {"method": "r²SCAN", "program": "dft", "energy_above_hull_meV_per_atom": 96, "magnetic_order": "none"}, "notes_on_the_results": {"notes": ["The free electrons' plasma energy is 3.96 eV (4.8 across c and 0.3 along c). The plasmon is given for light polarised across c, where the crystal conducts best. That polarisation's ε₁ first rises through zero at 3.06 eV, but with an ε₂ of 5.8 that is too damped to count as a plasmon. The lowest zero that is sharp, or has little loss, is the plasmon at 13.34 eV.", "Up to 8 eV, the mean ε₂ of the transitions between bands has local peaks of 25 at 0.7 eV, 9.5 at 4.1 eV and 9.7 at 4.8 eV. For light polarised across c, the ε₂ of the transitions between bands is already over 1 at 0.3 eV, the lowest energy that is looked at, so no onset is given. A clear window, in which it stays under 1 just above the plasmon, is looked for only where the plasmon lies under 5 eV.", "At 633 nm, by axis, ε is −4.7 + 13i across c and 8.9 + 13i along c. Depending on the polarisation, it reflects 55% across c and 40% along c, a contrast of 15 points.", "Between 0.5 and 5 eV, a small sphere of it in water absorbs with its most prominent peak at 3.08 eV, where its cross-section for each volume is 34 μm² per μm³ and ε is 0.09 + 5.7i for the polarisation that absorbs most. By 5 eV that cross-section has risen further, to 63. The sphere's plasmon needs ε₁ near −3.5 and a small ε₂.", "From 0.3 eV, the lowest energy that is looked at, to 0.58 eV the crystal is hyperbolic: ε₁ is negative for one polarisation and positive for another, and in both larger in size than ε₂. The loss matters least at 0.30 eV, where ε is −212 + 90i across c and 29 + 12i along c. Its upper end is set by the negative ε₁, and just beyond it ε is −31 + 33i across c."]}, "run_times": {"this_property": ["r²SCAN single point with independent-particle optics (8 atoms, 432 k-points, 114 bands, k·p interpolation between the k-points): 93 s on 4 vCPUs (Intel Xeon)."]}}